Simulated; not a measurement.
{"formula": "BaMnSn2Br8", "space_group": "P-1", "property": "relaxed structure and formation energy", "method": {"name": "r²SCAN+U+rVV10 (U = 1.7 eV on Mn)", "program": "dft", "known_error": "On oxides and halides with a U in our tests, it missed measured formation enthalpies by 0.03 eV per atom and volumes by 2% on average. Its competing phases and elements may have used any of our builds. Put on one zero, their energies agreed within 0.13 meV per atom in nine of ten, but about one magnetic run in fifty ended in another state."}, "notes": ["A learned potential took the relaxation's first steps, and DFT finished it. No distortion of lower symmetry was looked for, except any that an order of spins or orbitals brings, so the crystal may be unstable against one.", "The values with spin–orbit coupling rest on a further run, with no atom moved and the spins started along c. All the others leave it out.", "The hull is built from a list of measured and predicted phases of these elements, in the same method. Most of those were relaxed by a learned potential and then loosely by DFT, which in a few left the potential's cell as it was.", "The energies of the metals with a U, and of O₂, F₂ and Cl₂, each have a shift that is fitted to measured formation enthalpies.", "A label such as Br1 counts that element's sites, in the structure's order.", "The formation energy is relative to bcc Ba, Mn's fitted energy, grey Sn and solid Br₂.", "Our list of phases has no other structure of this formula, so none was compared.", "Its gap is called direct or indirect in the zone of the magnetic cell, which is twice as large as the crystal's primitive cell and folds its bands.", "In our tests on five chlorides and bromides, the gap in r²SCAN with a U was up to 1.5 eV too narrow.", "r²SCAN+U+rVV10 can choose the wrong magnetic order, or give one to a crystal that really has none."], "caution": "Some of these results are doubtful; see the notes after them.", "values": {"formation_energy_eV_per_atom": -1.312, "energy_above_hull_meV_per_atom": 59, "band_gap_eV": 3.15, "gap_is_direct": false, "least_direct_gap_eV": 3.24, "density_g_per_cm3": 4.74, "volume_Å3_per_atom": 31.2, "magnetic_order": "antiferromagnetic", "kind_of_order_is_decided_in_this_method": true, "net_moment_μB_per_formula_unit": 0.0, "formation_energy_with_spin_orbit_eV_per_atom": -1.304, "band_gap_with_spin_orbit_eV": 3.09, "dimensions_of_bonding": 2, "is_polar": false, "nearest_neighbours_Å": {"Mn–Br": 2.65, "Sn–Br": 2.69, "Ba–Br": 3.24}, "neighbours": {"Ba": "10 Br (8 at 3.24 to 3.58 and 2 at 4.03 Å) [2 more Br at 4.71 Å]", "Mn": "6 Br (2 at 2.65, 2 at 2.69 and 2 at 2.75 Å) [MnBr₆ octahedron, angles 84 to 96°]", "Sn": "6 Br (3 at 2.69 to 2.85 and 3 at 3.25 to 3.44 Å) [1 more Br at 3.87 Å]", "Br1": "1 Mn at 2.65 Å, 1 Ba at 3.24 Å and 2 Sn at 3.26 and 3.44 Å", "Br2": "1 Mn at 2.75 Å, 1 Sn at 2.82 Å (Mn–Br–Sn 98°) and 2 Ba at 3.30 and 4.03 Å", "Br3": "1 Mn at 2.69 Å, 1 Sn at 2.85 Å (Mn–Br–Sn 144°) and 1 Ba at 3.58 Å", "Br4": "2 Sn at 2.69 and 3.25 Å and 1 Ba at 3.47 Å"}, "shortest_distances_of_other_pairs_Å": {"Sn–Sn": 3.97}, "lowest_mixture_of_other_formulas": [{"formula": "SnBr2", "space_group": "Pnma", "share_of_atoms": 0.5, "formation_energy_eV_per_atom": -0.832, "structure_is_from": "the Materials Project"}, {"formula": "BaBr2", "space_group": "Pnma", "share_of_atoms": 0.25, "formation_energy_eV_per_atom": -2.556, "structure_is_from": "the Materials Project"}, {"formula": "MnBr2", "space_group": "P-3m1", "share_of_atoms": 0.25, "formation_energy_eV_per_atom": -1.26}], "energy_above_that_mixture_meV_per_atom": 59}, "structure": {"cell": {"a": 6.291, "b": 7.438, "c": 8.304, "alpha": 89.19, "beta": 104.77, "gamma": 94.8}, "sites": [["Ba", "1a", 0, 0, 0], ["Mn", "1b", 0, 0, 0.5], ["Sn", "2i", 0.5094, 0.5931, 0.2762], ["Br", "2i", 0.2203, 0.2274, 0.3399], ["Br", "2i", 0.3596, 0.042, 0.771], ["Br", "2i", 0.1378, 0.7223, 0.3615], ["Br", "2i", 0.251, 0.6098, -0.0358]], "relaxed_in": "r²SCAN+U+rVV10 (U = 1.7 eV on Mn)", "before_relaxation": {"source": "a calculated one from the Alexandria database", "space_group": "P-1", "cell": {"a": 6.771, "b": 7.118, "c": 9.089, "alpha": 90.63, "beta": 90.04, "gamma": 91.65}, "sites": [["Ba", "1a", 0, 0, 0], ["Mn", "1b", 0, 0, 0.5], ["Sn", "2i", 0.489, 0.5149, 0.2699], ["Br", "2i", 0.2151, 0.1687, 0.2927], ["Br", "2i", 0.2418, 0.1414, 0.7117], ["Br", "2i", 0.2426, 0.683, 0.4823], ["Br", "2i", 0.2738, 0.6393, 0.019]]}}, "notes_on_the_results": {"notes": ["The lowest orders that were compared lie within 1 meV per magnetic atom of each other, so in this method the crystal would order only below about 10 K, if at all, unless other pairs of spins couple more strongly.", "The crystal's relaxation moved far from the starting structure.", "Through its 10 Br, Ba shares faces with 2 Mn and 2 Sn, edges with 2 Ba, and corners with 2 Mn and 8 Sn. Through its 6 Br, Mn shares faces with 2 Ba, edges with 2 Sn, and corners with 2 Ba and 4 Sn. Through its 6 Br, Sn shares a face with 1 Ba, edges with 1 Mn and 2 Sn, and corners with 4 Ba and 2 Mn.", "The strongest bonds, judged by their lengths, form layers, and the shortest contact between those is Sn–Br at 3.25 Å.", "Occupations of the d shells' natural orbitals, out of 1 for each spin, with U = 1.7 eV on Mn: Mn, majority 1.00 × 4, 0.99 and minority 0.11, 0.09, 0.03 × 2, 0.02."]}, "run_times": {"relaxation_and_ground_state": ["The learned potential PET-OMat, first guess at the structure, which DFT may not use (12 atoms): 12 s on 4 vCPUs (AMD EPYC).", "r²SCAN+U+rVV10 single point, 19 runs (spin-polarised): from 6 s (12 atoms, 32 k-points, light settings) to 30 s (24 atoms, 32 k-points, light settings) on 16 vCPUs (Intel Xeon), summing to 4.3 min.", "r²SCAN+U+rVV10 relaxation, 4 runs (spin-polarised): from 25 s (12 atoms, 32 k-points, 6 steps) to 54 s (12 atoms, 24 k-points, 19 steps) on 16 vCPUs (Intel Xeon), summing to 2.7 min.", "r²SCAN+U+rVV10 single point with band energies, 5 runs (24 atoms, spin-polarised): from 29 s (12 k-points, bands at 12 k-points) to 85 s (56 k-points, bands at 45 k-points) on 16 vCPUs (Intel Xeon), summing to 5.5 min.", "r²SCAN+U+rVV10+SOC single point with band energies (24 atoms, 12 k-points, bands at 12 k-points): 37 s on 16 vCPUs (Intel Xeon).", "Together these used 3.5 vCPU-hours."]}}